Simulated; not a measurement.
{"material": "amorphous Ti₀.₇Zn₀.₃O₁.₂₄N₀.₃₁ on GaN", "family": "amorphous insulators on GaN and silicon carbide", "design": {"channel": "GaN", "host": "Ti", "guest": "Zn", "share": 0.3, "nitrogen": 0.2}, "what": "one periodic stack of amorphous Ti₀.₇Zn₀.₃O₁.₂₄N₀.₃₁ and GaN(0001), with two interfaces", "formula": "Ga120Ti33Zn14H18N136O65", "method": "Quenched from the melt with the learned potential PET-MAD, and partly relaxed in r²SCAN with the channel's inner planes held. The barriers use this stack's line-up, HSE06 edges for the channel, and dielectric-dependent PBE0 edges for the vibrating glass. The channel is two mirrored halves, whose backs are capped with hydrogen and face each other across a gap.", "check_against_measurements": {"summary": "Barriers for holes were compared with 18 photoemission values from three groups, mostly of simple oxides on GaN. A change of insulator within one group's values was 0.63 eV off, against 1.03 eV for predicting no change, but among the metal oxides alone it was hardly better than predicting no change. Barriers for electrons failed the same check (1.6 eV off, no better than no change), and oxynitrides, the interface's own dipole and the other properties are unchecked.", "properties": {"barrier for holes": {"bar": "missed, with an error in a change of 0.63 eV, where 0.5 was allowed and predicting no change gives 1.03", "least_change_taken_as_resolved": "0.65 eV"}}, "failed": {"barrier for electrons": "an error in a change of 1.63 eV, against a bar of 0.50 and 1.60 for predicting no change"}}, "known_limit": "Against 12 measured cases on GaN and SiC, ten of this method's conduction edges were within about 0.8 eV, as often high as low. MgO's was about 3 eV too low, and that of an oxide of Al and Ti 1.5 eV too high. So a change in the barrier for electrons between insulators was no better than predicting none.", "caveats": ["By our own rule, a cell is partly crystallised if its cations' strongest Bragg peak is over half a perfect crystal's. Glassy ones have 0.15 to 0.4 of it, and some lie between.", "The hybrid's gaps of these glasses can miss those of real films by about 2 eV either way. Silica's is 9.9 eV against a measured 8.9 (Afanas'ev and Stesmans, 2000), and MgO's barriers on GaN are 2.3 eV for holes and 0.1 for electrons, against a measured 1.2 and 2.8 (Supardan and colleagues, 2019)."], "against_photoemission": "This very pair wasn't compared. In the check's TiO₂ on GaN, the insulator's conduction edge over the channel's valence edge is 0.53 eV above one group's measured value, and the barrier for holes is 0.34 eV above one group's measured value. Nitrogen moves the valence edge, and this design may miss by another amount.", "quench_ps": 13.8, "partly_crystallised": false, "strongest_bragg_peak_of_the_cations": 0.316, "barriers_ev": {"electrons": 0.626, "holes": -0.193}, "r2scan_gap_at_one_k_point_ev": 1.69, "largest_force_left_ev_angstrom": 0.11, "structure_from_learned_potential": {"lattice_angstrom": [[9.567, 5.524, 0.0], [-9.567, 5.524, 0.0], [0.0, 0.0, 46.177]], "sites_fractional": [["Ga", 0.001, 0.4997, 0.6078], ["Ga", 0.1652, 0.8337, 0.6085], ["Ga", 0.9982, 0.9985, 0.605], ["Ga", 0.1626, 0.3299, 0.6049], ["Ga", 0.3378, 0.6706, 0.6073], ["Ga", 0.3309, 0.1634, 0.6066], ["Ga", 0.4991, 0.4971, 0.6062], ["Ga", 0.6697, 0.8302, 0.6085], ["Ga", 0.5023, 0.9994, 0.6106], ["Ga", 0.6642, 0.3328, 0.6062], ["Ga", 0.8315, 0.6649, 0.6068], ["Ga", 0.8318, 0.1652, 0.6091], ["N", 0.1677, 0.668, 0.5945], ["N", 0.3362, 0.9983, 0.5947], ["N", 0.1668, 0.1651, 0.5925], ["N", 0.3313, 0.4986, 0.5936], ["N", 0.5058, 0.8375, 0.5944], ["N", 0.4973, 0.3301, 0.5927], ["N", 0.6648, 0.6634, 0.5931], ["N", 0.8313, 0.9996, 0.5936], ["N", 0.6658, 0.1652, 0.595], ["N", 0.8334, 0.4988, 0.5938], ["N", 0.9985, 0.8312, 0.5934], ["N", 0.9959, 0.3315, 0.5934], ["Ga", 0.1669, 0.667, 0.5518], ["Ga", 0.3344, 0.9994, 0.5519], ["Ga", 0.1672, 0.1666, 0.5505], ["Ga", 0.3333, 0.5003, 0.5512], ["Ga", 0.5013, 0.8347, 0.552], ["Ga", 0.4996, 0.3329, 0.5508], ["Ga", 0.6665, 0.6667, 0.5511], ["Ga", 0.8323, 0.0, 0.5514], ["Ga", 0.6663, 0.1656, 0.552], ["Ga", 0.8335, 0.4999, 0.5514], ["Ga", 0.0001, 0.8327, 0.5511], ["Ga", 0.9986, 0.3329, 0.5512], ["N", 0.0, 0.5, 0.5375], ["N", 0.1667, 0.8333, 0.5375], ["N", 0.0, 0.0, 0.5375], ["N", 0.1667, 0.3333, 0.5375], ["N", 0.3333, 0.6667, 0.5375], ["N", 0.3333, 0.1667, 0.5375], ["N", 0.5, 0.5, 0.5375], ["N", 0.6667, 0.8333, 0.5375], ["N", 0.5, 0.0, 0.5375], ["N", 0.6667, 0.3333, 0.5375], ["N", 0.8333, 0.6667, 0.5375], ["N", 0.8333, 0.1667, 0.5375], ["Ga", 0.0, 0.5, 0.4951], ["Ga", 0.1667, 0.8333, 0.4951], ["Ga", 0.0, 0.0, 0.4951], ["Ga", 0.1667, 0.3333, 0.4951], ["Ga", 0.3333, 0.6667, 0.4951], ["Ga", 0.3333, 0.1667, 0.4951], ["Ga", 0.5, 0.5, 0.4951], ["Ga", 0.6667, 0.8333, 0.4951], ["Ga", 0.5, 0.0, 0.4951], ["Ga", 0.6667, 0.3333, 0.4951], ["Ga", 0.8333, 0.6667, 0.4951], ["Ga", 0.8333, 0.1667, 0.4951], ["N", 0.1667, 0.6667, 0.4813], ["N", 0.3333, 1.0, 0.4813], ["N", 0.1667, 0.1667, 0.4813], ["N", 0.3333, 0.5, 0.4813], ["N", 0.5, 0.8333, 0.4813], ["N", 0.5, 0.3333, 0.4813], ["N", 0.6667, 0.6667, 0.4813], ["N", 0.8333, 1.0, 0.4813], ["N", 0.6667, 0.1667, 0.4813], ["N", 0.8333, 0.5, 0.4813], ["N", 0.0, 0.8333, 0.4813], ["N", 1.0, 0.3333, 0.4813], ["Ga", 0.1667, 0.6667, 0.4389], ["Ga", 0.3333, 1.0, 0.4389], ["Ga", 0.1667, 0.1667, 0.4389], ["Ga", 0.3333, 0.5, 0.4389], ["Ga", 0.5, 0.8333, 0.4389], ["Ga", 0.5, 0.3333, 0.4389], ["Ga", 0.6667, 0.6667, 0.4389], ["Ga", 0.8333, 1.0, 0.4389], ["Ga", 0.6667, 0.1667, 0.4389], ["Ga", 0.8333, 0.5, 0.4389], ["Ga", 0.0, 0.8333, 0.4389], ["Ga", 1.0, 0.3333, 0.4389], ["N", 0.0, 0.5, 0.425], ["N", 0.1667, 0.8333, 0.425], ["N", 0.0, 0.0, 0.425], ["N", 0.1667, 0.3333, 0.425], ["N", 0.3333, 0.6667, 0.425], ["N", 0.3333, 0.1667, 0.425], ["N", 0.5, 0.5, 0.425], ["N", 0.6667, 0.8333, 0.425], ["N", 0.5, 0.0, 0.425], ["N", 0.6667, 0.3333, 0.425], ["N", 0.8333, 0.6667, 0.425], ["N", 0.8333, 0.1667, 0.425], ["Ga", 0.0, 0.5, 0.3826], ["Ga", 0.1667, 0.8333, 0.3826], ["Ga", 0.0, 0.0, 0.3826], ["Ga", 0.1667, 0.3333, 0.3826], ["Ga", 0.3333, 0.6667, 0.3826], ["Ga", 0.3333, 0.1667, 0.3826], ["Ga", 0.5, 0.5, 0.3826], ["Ga", 0.6667, 0.8333, 0.3826], ["Ga", 0.5, 0.0, 0.3826], ["Ga", 0.6667, 0.3333, 0.3826], ["Ga", 0.8333, 0.6667, 0.3826], ["Ga", 0.8333, 0.1667, 0.3826], ["N", 0.1667, 0.6667, 0.3688], ["N", 0.3333, 1.0, 0.3688], ["N", 0.1667, 0.1667, 0.3688], ["N", 0.3333, 0.5, 0.3688], ["N", 0.5, 0.8333, 0.3688], ["N", 0.5, 0.3333, 0.3688], ["N", 0.6667, 0.6667, 0.3688], ["N", 0.8333, 1.0, 0.3688], ["N", 0.6667, 0.1667, 0.3688], ["N", 0.8333, 0.5, 0.3688], ["N", 0.0, 0.8333, 0.3688], ["N", 1.0, 0.3333, 0.3688], ["H", 0.3333, 1.0, 0.3467], ["H", 0.1667, 0.1667, 0.3467], ["H", 0.3333, 0.5, 0.3467], ["H", 0.5, 0.8333, 0.3467], ["H", 0.6667, 0.6667, 0.3467], ["H", 0.6667, 0.1667, 0.3467], ["H", 0.8333, 0.5, 0.3467], ["H", 0.0, 0.8333, 0.3467], ["H", 1.0, 0.3333, 0.3467], ["Ga", 0.0006, 0.5038, 0.0006], ["Ga", 0.1677, 0.8403, 0.0008], ["Ga", 0.9998, 0.0032, 0.0019], ["Ga", 0.1675, 0.3396, 0.9945], ["Ga", 0.3312, 0.6711, 0.0015], ["Ga", 0.3357, 0.1705, 0.9996], ["Ga", 0.4987, 0.4998, 0.0006], ["Ga", 0.6637, 0.8342, 0.002], ["Ga", 0.4998, 0.0032, 0.9994], ["Ga", 0.6657, 0.3308, 0.0011], ["Ga", 0.8357, 0.6717, 0.0018], ["Ga", 0.8341, 0.1666, 0.0005], ["N", 0.1652, 0.6713, 0.0146], ["N", 0.3348, 0.0033, 0.0144], ["N", 0.168, 0.174, 0.0119], ["N", 0.3319, 0.5025, 0.0128], ["N", 0.4987, 0.8366, 0.0143], ["N", 0.5019, 0.3365, 0.0145], ["N", 0.6656, 0.6674, 0.0135], ["N", 0.8315, 0.9998, 0.015], ["N", 0.667, 0.1657, 0.0143], ["N", 0.8321, 0.5016, 0.0138], ["N", 0.0013, 0.8372, 0.0152], ["N", 0.0018, 0.3354, 0.0128], ["Ga", 0.1664, 0.6674, 0.0566], ["Ga", 0.3339, 0.0005, 0.0563], ["Ga", 0.1676, 0.169, 0.0553], ["Ga", 0.3322, 0.4994, 0.0556], ["Ga", 0.4997, 0.8343, 0.0566], ["Ga", 0.5003, 0.3335, 0.0565], ["Ga", 0.6663, 0.6664, 0.0564], ["Ga", 0.8332, 0.0002, 0.0569], ["Ga", 0.6666, 0.1661, 0.0564], ["Ga", 0.8333, 0.4998, 0.0564], ["Ga", 0.0007, 0.834, 0.057], ["Ga", 0.0012, 0.3335, 0.0555], ["N", 0.0, 0.5, 0.0701], ["N", 0.1667, 0.8333, 0.0701], ["N", 0.0, 0.0, 0.0701], ["N", 0.1667, 0.3333, 0.0701], ["N", 0.3333, 0.6667, 0.0701], ["N", 0.3333, 0.1667, 0.0701], ["N", 0.5, 0.5, 0.0701], ["N", 0.6667, 0.8333, 0.0701], ["N", 0.5, 0.0, 0.0701], ["N", 0.6667, 0.3333, 0.0701], ["N", 0.8333, 0.6667, 0.0701], ["N", 0.8333, 0.1667, 0.0701], ["Ga", 0.0, 0.5, 0.1125], ["Ga", 0.1667, 0.8333, 0.1125], ["Ga", 0.0, 0.0, 0.1125], ["Ga", 0.1667, 0.3333, 0.1125], ["Ga", 0.3333, 0.6667, 0.1125], ["Ga", 0.3333, 0.1667, 0.1125], ["Ga", 0.5, 0.5, 0.1125], ["Ga", 0.6667, 0.8333, 0.1125], ["Ga", 0.5, 0.0, 0.1125], ["Ga", 0.6667, 0.3333, 0.1125], ["Ga", 0.8333, 0.6667, 0.1125], ["Ga", 0.8333, 0.1667, 0.1125], ["N", 0.1667, 0.6667, 0.1264], ["N", 0.3333, 1.0, 0.1264], ["N", 0.1667, 0.1667, 0.1264], ["N", 0.3333, 0.5, 0.1264], ["N", 0.5, 0.8333, 0.1264], ["N", 0.5, 0.3333, 0.1264], ["N", 0.6667, 0.6667, 0.1264], ["N", 0.8333, 1.0, 0.1264], ["N", 0.6667, 0.1667, 0.1264], ["N", 0.8333, 0.5, 0.1264], ["N", 0.0, 0.8333, 0.1264], ["N", 1.0, 0.3333, 0.1264], ["Ga", 0.1667, 0.6667, 0.1687], ["Ga", 0.3333, 1.0, 0.1687], ["Ga", 0.1667, 0.1667, 0.1687], ["Ga", 0.3333, 0.5, 0.1687], ["Ga", 0.5, 0.8333, 0.1687], ["Ga", 0.5, 0.3333, 0.1687], ["Ga", 0.6667, 0.6667, 0.1687], ["Ga", 0.8333, 1.0, 0.1687], ["Ga", 0.6667, 0.1667, 0.1687], ["Ga", 0.8333, 0.5, 0.1687], ["Ga", 0.0, 0.8333, 0.1687], ["Ga", 1.0, 0.3333, 0.1687], ["N", 0.0, 0.5, 0.1826], ["N", 0.1667, 0.8333, 0.1826], ["N", 0.0, 0.0, 0.1826], ["N", 0.1667, 0.3333, 0.1826], ["N", 0.3333, 0.6667, 0.1826], ["N", 0.3333, 0.1667, 0.1826], ["N", 0.5, 0.5, 0.1826], ["N", 0.6667, 0.8333, 0.1826], ["N", 0.5, 0.0, 0.1826], ["N", 0.6667, 0.3333, 0.1826], ["N", 0.8333, 0.6667, 0.1826], ["N", 0.8333, 0.1667, 0.1826], ["Ga", 0.0, 0.5, 0.225], ["Ga", 0.1667, 0.8333, 0.225], ["Ga", 0.0, 0.0, 0.225], ["Ga", 0.1667, 0.3333, 0.225], ["Ga", 0.3333, 0.6667, 0.225], ["Ga", 0.3333, 0.1667, 0.225], ["Ga", 0.5, 0.5, 0.225], ["Ga", 0.6667, 0.8333, 0.225], ["Ga", 0.5, 0.0, 0.225], ["Ga", 0.6667, 0.3333, 0.225], ["Ga", 0.8333, 0.6667, 0.225], ["Ga", 0.8333, 0.1667, 0.225], ["N", 0.1667, 0.6667, 0.2388], ["N", 0.3333, 1.0, 0.2388], ["N", 0.1667, 0.1667, 0.2388], ["N", 0.3333, 0.5, 0.2388], ["N", 0.5, 0.8333, 0.2388], ["N", 0.5, 0.3333, 0.2388], ["N", 0.6667, 0.6667, 0.2388], ["N", 0.8333, 1.0, 0.2388], ["N", 0.6667, 0.1667, 0.2388], ["N", 0.8333, 0.5, 0.2388], ["N", 0.0, 0.8333, 0.2388], ["N", 1.0, 0.3333, 0.2388], ["H", 0.3333, 1.0, 0.2609], ["H", 0.1667, 0.1667, 0.2609], ["H", 0.3333, 0.5, 0.2609], ["H", 0.5, 0.8333, 0.2609], ["H", 0.6667, 0.6667, 0.2609], ["H", 0.6667, 0.1667, 0.2609], ["H", 0.8333, 0.5, 0.2609], ["H", 0.0, 0.8333, 0.2609], ["H", 1.0, 0.3333, 0.2609], ["Zn", 0.3295, 0.4979, 0.6595], ["O", 0.5479, 0.3195, 0.8595], ["Ti", 0.0066, 0.164, 0.6648], ["O", 0.1427, 0.5549, 0.9113], ["N", 0.371, 0.1769, 0.9599], ["O", 0.4806, 0.4688, 0.6462], ["O", 0.8173, 0.351, 0.6897], ["O", 0.7104, 0.1736, 0.8574], ["N", 0.2662, 0.3996, 0.8064], ["Ti", 0.3071, 0.6898, 0.8824], ["O", 0.3152, 0.7041, 0.809], ["O", 0.836, 0.1629, 0.6499], ["O", 0.253, 0.5279, 0.8611], ["Ti", 0.0317, 0.4029, 0.9343], ["O", 0.2117, 0.4649, 0.6925], ["O", 0.001, 0.0735, 0.8587], ["Ti", 0.3458, 0.0331, 0.9372], ["Zn", 0.3605, 0.3864, 0.7714], ["Ti", 0.99, 0.838, 0.9409], ["O", 0.9293, 0.7671, 0.8595], ["O", 0.1275, 0.1006, 0.8042], ["Ti", 0.4901, 0.8248, 0.934], ["N", 0.4461, 0.6602, 0.9114], ["O", 0.9388, 0.8475, 0.6924], ["O", 0.3325, 0.8312, 0.9159], ["O", 0.3712, 0.7636, 0.7004], ["Zn", 0.6389, 0.9881, 0.8719], ["O", 0.2156, 0.8851, 0.8045], ["O", 0.3926, 0.355, 0.9115], ["Ti", 0.5398, 0.0345, 0.7691], ["O", 0.7294, 0.7327, 0.7541], ["O", 0.9944, 0.2774, 0.828], ["O", 0.3293, 0.1663, 0.6475], ["O", 0.2382, 0.0399, 0.9065], ["Ti", 0.4702, 0.3091, 0.666], ["O", 0.0179, 0.515, 0.7958], ["O", 0.4872, 0.4804, 0.9598], ["Ti", 0.2227, 0.3071, 0.7152], ["O", 0.6415, 0.3286, 0.6466], ["O", 0.859, 0.6892, 0.9613], ["Ti", 0.1198, 0.9679, 0.6748], ["O", 0.5282, 0.2121, 0.6935], ["Zn", 0.721, 0.418, 0.8801], ["O", 0.8195, 0.656, 0.6467], ["Ti", 0.55, 0.1974, 0.8284], ["Zn", 0.3265, 0.8849, 0.6744], ["O", 0.5022, 0.0048, 0.9582], ["O", 0.5558, 0.8879, 0.7573], ["N", 0.8564, 0.0263, 0.7407], ["N", 0.2449, 0.9672, 0.7012], ["Zn", 0.0124, 0.0039, 0.7296], ["Ti", 0.1644, 0.6979, 0.7904], ["Ti", 0.3578, 0.8913, 0.8364], ["Ti", 0.6626, 0.1737, 0.6766], ["Ti", 0.5209, 0.3341, 0.9363], ["O", 0.6962, 0.1924, 0.7569], ["Ti", 0.6984, 0.1659, 0.9357], ["O", 0.4311, 0.2247, 0.8055], ["O", 0.9528, 0.3177, 0.7582], ["O", 0.8469, 0.3106, 0.9169], ["Ti", 0.8379, 0.384, 0.776], ["O", 0.1409, 0.3184, 0.6455], ["N", 0.0121, 0.5263, 0.9592], ["Ti", 0.8595, 0.3221, 0.84], ["O", 0.0715, 0.5784, 0.7064], ["O", 0.8903, 0.898, 0.9131], ["O", 0.3282, 0.7028, 0.9615], ["Ti", 0.0161, 0.4352, 0.6826], ["O", 0.5096, 0.5762, 0.8395], ["N", 0.1776, 0.3775, 0.9525], ["O", 0.9651, 0.9737, 0.9623], ["O", 0.3666, 0.6775, 0.6463], ["Ti", 0.12, 0.2092, 0.8326], ["Ti", 0.3467, 0.5687, 0.8272], ["Ti", 0.6949, 0.5629, 0.7396], ["O", 0.006, 0.0173, 0.6449], ["O", 0.3864, 0.0469, 0.758], ["Ti", 0.3635, 0.1676, 0.8798], ["O", 0.3823, 0.3493, 0.6966], ["Zn", 0.8356, 0.5091, 0.9423], ["N", 0.2117, 0.7101, 0.7534], ["O", 0.0973, 0.9335, 0.7568], ["O", 0.25, 0.4622, 0.745], ["Ti", 0.6875, 0.8575, 0.7384], ["O", 0.6851, 0.4724, 0.9165], ["N", 0.3909, 0.0496, 0.8553], ["O", 0.6731, 0.3197, 0.9607], ["O", 0.8107, 0.5066, 0.7559], ["O", 0.6869, 0.8141, 0.6481], ["N", 0.1119, 0.1292, 0.6949], ["Zn", 0.3744, 0.1442, 0.7221], ["Zn", 0.1943, 0.8495, 0.7339], ["Zn", 0.118, 0.4015, 0.782], ["O", 0.5136, 0.0191, 0.8089], ["Ti", 0.7656, 0.74, 0.6765], ["O", 0.5169, 0.9989, 0.6523], ["Ti", 0.2269, 0.0399, 0.783], ["O", 0.0191, 0.7146, 0.914], ["N", 0.8244, 0.1413, 0.9592], ["Ti", 0.3585, 0.4739, 0.9328], ["Zn", 0.5537, 0.6893, 0.8743], ["O", 0.2591, 0.2136, 0.7469], ["N", 0.9001, 0.4852, 0.8632], ["O", 0.1902, 0.7466, 0.86], ["O", 0.6468, 0.8347, 0.9609], ["Ti", 0.246, 0.6153, 0.7218], ["Ti", 0.8944, 0.903, 0.8723], ["O", 0.7081, 0.57, 0.6979], ["Zn", 0.5299, 0.8131, 0.6706], ["N", 0.1649, 0.8603, 0.9587], ["Ti", 0.1709, 0.7035, 0.9404], ["O", 0.6798, 0.0751, 0.7042], ["O", 0.5075, 0.18, 0.9136], ["Zn", 0.4371, 0.376, 0.8318], ["O", 0.1671, 0.8606, 0.6478], ["N", 0.7381, 0.3204, 0.8107], ["O", 0.9967, 0.5009, 0.6477], ["O", 0.72, 0.8606, 0.8648], ["N", 0.6637, 0.989, 0.9161], ["O", 0.9771, 0.2536, 0.7006], ["Ti", 0.8406, 0.1767, 0.7309], ["O", 0.2736, 0.2422, 0.8568], ["Ti", 0.0077, 0.6687, 0.8732], ["Ti", 0.7995, 0.9744, 0.9411], ["Zn", 0.8013, 0.496, 0.6681], ["O", 0.5324, 0.4496, 0.7531], ["O", 0.6479, 0.7849, 0.7016], ["N", 0.4543, 0.8215, 0.8608]]}, "structure_after_r2scan": {"lattice_angstrom": [[9.567, 5.524, 0.0], [-9.567, 5.524, 0.0], [0.0, 0.0, 46.177]], "sites_fractional": [["Ga", 0.0004, 0.4999, 0.608], ["Ga", 0.165, 0.8344, 0.6092], ["Ga", 0.9985, 0.9979, 0.6049], ["Ga", 0.1624, 0.3292, 0.6051], ["Ga", 0.3378, 0.6694, 0.6075], ["Ga", 0.3319, 0.1646, 0.6065], ["Ga", 0.5, 0.4977, 0.6061], ["Ga", 0.6692, 0.8304, 0.6088], ["Ga", 0.5016, 0.9997, 0.6107], ["Ga", 0.6637, 0.3323, 0.6067], ["Ga", 0.8307, 0.6647, 0.6067], ["Ga", 0.8319, 0.1655, 0.6091], ["N", 0.1678, 0.6684, 0.5949], ["N", 0.3356, 0.9984, 0.5947], ["N", 0.1668, 0.1647, 0.5925], ["N", 0.3312, 0.4976, 0.5934], ["N", 0.5053, 0.8376, 0.5945], ["N", 0.4982, 0.3306, 0.5925], ["N", 0.6649, 0.6646, 0.5929], ["N", 0.8315, 0.9997, 0.5936], ["N", 0.6658, 0.1653, 0.5949], ["N", 0.8328, 0.4984, 0.5938], ["N", 0.9984, 0.8306, 0.5934], ["N", 0.9963, 0.3322, 0.5935], ["Ga", 0.1669, 0.6672, 0.5522], ["Ga", 0.3342, 0.9994, 0.5521], ["Ga", 0.1672, 0.1666, 0.5507], ["Ga", 0.3332, 0.5, 0.5513], ["Ga", 0.5014, 0.8348, 0.5522], ["Ga", 0.4998, 0.333, 0.5509], ["Ga", 0.6666, 0.667, 0.5512], ["Ga", 0.8322, 1.0, 0.5516], ["Ga", 0.6662, 0.1657, 0.5522], ["Ga", 0.8334, 0.4998, 0.5515], ["Ga", 0.0002, 0.8326, 0.5513], ["Ga", 0.9987, 0.333, 0.5514], ["N", 0.0, 0.5, 0.5375], ["N", 0.1667, 0.8333, 0.5375], ["N", 0.0, 0.0, 0.5375], ["N", 0.1667, 0.3333, 0.5375], ["N", 0.3333, 0.6667, 0.5375], ["N", 0.3333, 0.1667, 0.5375], ["N", 0.5, 0.5, 0.5375], ["N", 0.6667, 0.8333, 0.5375], ["N", 0.5, 0.0, 0.5375], ["N", 0.6667, 0.3333, 0.5375], ["N", 0.8333, 0.6667, 0.5375], ["N", 0.8333, 0.1667, 0.5375], ["Ga", 0.0, 0.5, 0.4951], ["Ga", 0.1667, 0.8333, 0.4951], ["Ga", 0.0, 0.0, 0.4951], ["Ga", 0.1667, 0.3333, 0.4951], ["Ga", 0.3333, 0.6667, 0.4951], ["Ga", 0.3333, 0.1667, 0.4951], ["Ga", 0.5, 0.5, 0.4951], ["Ga", 0.6667, 0.8333, 0.4951], ["Ga", 0.5, 0.0, 0.4951], ["Ga", 0.6667, 0.3333, 0.4951], ["Ga", 0.8333, 0.6667, 0.4951], ["Ga", 0.8333, 0.1667, 0.4951], ["N", 0.1667, 0.6667, 0.4813], ["N", 0.3333, 1.0, 0.4813], ["N", 0.1667, 0.1667, 0.4813], ["N", 0.3333, 0.5, 0.4813], ["N", 0.5, 0.8333, 0.4813], ["N", 0.5, 0.3333, 0.4813], ["N", 0.6667, 0.6667, 0.4813], ["N", 0.8333, 1.0, 0.4813], ["N", 0.6667, 0.1667, 0.4813], ["N", 0.8333, 0.5, 0.4813], ["N", 0.0, 0.8333, 0.4813], ["N", 1.0, 0.3333, 0.4813], ["Ga", 0.1667, 0.6667, 0.4389], ["Ga", 0.3333, 1.0, 0.4389], ["Ga", 0.1667, 0.1667, 0.4389], ["Ga", 0.3333, 0.5, 0.4389], ["Ga", 0.5, 0.8333, 0.4389], ["Ga", 0.5, 0.3333, 0.4389], ["Ga", 0.6667, 0.6667, 0.4389], ["Ga", 0.8333, 1.0, 0.4389], ["Ga", 0.6667, 0.1667, 0.4389], ["Ga", 0.8333, 0.5, 0.4389], ["Ga", 0.0, 0.8333, 0.4389], ["Ga", 1.0, 0.3333, 0.4389], ["N", 0.0, 0.5, 0.425], ["N", 0.1667, 0.8333, 0.425], ["N", 0.0, 0.0, 0.425], ["N", 0.1667, 0.3333, 0.425], ["N", 0.3333, 0.6667, 0.425], ["N", 0.3333, 0.1667, 0.425], ["N", 0.5, 0.5, 0.425], ["N", 0.6667, 0.8333, 0.425], ["N", 0.5, 0.0, 0.425], ["N", 0.6667, 0.3333, 0.425], ["N", 0.8333, 0.6667, 0.425], ["N", 0.8333, 0.1667, 0.425], ["Ga", 0.0, 0.5, 0.3826], ["Ga", 0.1667, 0.8333, 0.3826], ["Ga", 0.0, 0.0, 0.3826], ["Ga", 0.1667, 0.3333, 0.3826], ["Ga", 0.3333, 0.6667, 0.3826], ["Ga", 0.3333, 0.1667, 0.3826], ["Ga", 0.5, 0.5, 0.3826], ["Ga", 0.6667, 0.8333, 0.3826], ["Ga", 0.5, 0.0, 0.3826], ["Ga", 0.6667, 0.3333, 0.3826], ["Ga", 0.8333, 0.6667, 0.3826], ["Ga", 0.8333, 0.1667, 0.3826], ["N", 0.1667, 0.6667, 0.3688], ["N", 0.3333, 1.0, 0.3688], ["N", 0.1667, 0.1667, 0.3688], ["N", 0.3333, 0.5, 0.3688], ["N", 0.5, 0.8333, 0.3688], ["N", 0.5, 0.3333, 0.3688], ["N", 0.6667, 0.6667, 0.3688], ["N", 0.8333, 1.0, 0.3688], ["N", 0.6667, 0.1667, 0.3688], ["N", 0.8333, 0.5, 0.3688], ["N", 0.0, 0.8333, 0.3688], ["N", 1.0, 0.3333, 0.3688], ["H", 0.3333, 1.0, 0.3467], ["H", 0.1667, 0.1667, 0.3467], ["H", 0.3333, 0.5, 0.3467], ["H", 0.5, 0.8333, 0.3467], ["H", 0.6667, 0.6667, 0.3467], ["H", 0.6667, 0.1667, 0.3467], ["H", 0.8333, 0.5, 0.3467], ["H", 0.0, 0.8333, 0.3467], ["H", 1.0, 0.3333, 0.3467], ["Ga", 0.0017, 0.5028, 0.0004], ["Ga", 0.1682, 0.8389, 0.0004], ["Ga", 0.9998, 0.0011, 0.0015], ["Ga", 0.1678, 0.3378, 0.9948], ["Ga", 0.3324, 0.6702, 0.0012], ["Ga", 0.3366, 0.1693, 0.9993], ["Ga", 0.4991, 0.4988, 0.0005], ["Ga", 0.6644, 0.833, 0.0018], ["Ga", 0.5004, 0.0019, 0.999], ["Ga", 0.6664, 0.33, 0.0009], ["Ga", 0.8361, 0.67, 0.0015], ["Ga", 0.8344, 0.1647, 0.0002], ["N", 0.1665, 0.6704, 0.0145], ["N", 0.3358, 0.0023, 0.0142], ["N", 0.1683, 0.1719, 0.012], ["N", 0.3328, 0.5016, 0.0129], ["N", 0.4999, 0.8359, 0.0143], ["N", 0.5025, 0.3356, 0.0145], ["N", 0.6664, 0.6663, 0.0135], ["N", 0.8321, 0.9983, 0.015], ["N", 0.6676, 0.1648, 0.0142], ["N", 0.833, 0.5005, 0.0138], ["N", 0.0016, 0.8355, 0.0151], ["N", 0.0021, 0.3342, 0.0128], ["Ga", 0.1665, 0.6674, 0.0564], ["Ga", 0.334, 0.0004, 0.0561], ["Ga", 0.1675, 0.1686, 0.0552], ["Ga", 0.3323, 0.4993, 0.0556], ["Ga", 0.4997, 0.8343, 0.0564], ["Ga", 0.5003, 0.3333, 0.0563], ["Ga", 0.6664, 0.6663, 0.0563], ["Ga", 0.8333, 0.0001, 0.0567], ["Ga", 0.6666, 0.1659, 0.0562], ["Ga", 0.8333, 0.4998, 0.0562], ["Ga", 0.0007, 0.8338, 0.0568], ["Ga", 0.0011, 0.3333, 0.0554], ["N", 0.0, 0.5, 0.0701], ["N", 0.1667, 0.8333, 0.0701], ["N", 0.0, 0.0, 0.0701], ["N", 0.1667, 0.3333, 0.0701], ["N", 0.3333, 0.6667, 0.0701], ["N", 0.3333, 0.1667, 0.0701], ["N", 0.5, 0.5, 0.0701], ["N", 0.6667, 0.8333, 0.0701], ["N", 0.5, 0.0, 0.0701], ["N", 0.6667, 0.3333, 0.0701], ["N", 0.8333, 0.6667, 0.0701], ["N", 0.8333, 0.1667, 0.0701], ["Ga", 0.0, 0.5, 0.1125], ["Ga", 0.1667, 0.8333, 0.1125], ["Ga", 0.0, 0.0, 0.1125], ["Ga", 0.1667, 0.3333, 0.1125], ["Ga", 0.3333, 0.6667, 0.1125], ["Ga", 0.3333, 0.1667, 0.1125], ["Ga", 0.5, 0.5, 0.1125], ["Ga", 0.6667, 0.8333, 0.1125], ["Ga", 0.5, 0.0, 0.1125], ["Ga", 0.6667, 0.3333, 0.1125], ["Ga", 0.8333, 0.6667, 0.1125], ["Ga", 0.8333, 0.1667, 0.1125], ["N", 0.1667, 0.6667, 0.1264], ["N", 0.3333, 1.0, 0.1264], ["N", 0.1667, 0.1667, 0.1264], ["N", 0.3333, 0.5, 0.1264], ["N", 0.5, 0.8333, 0.1264], ["N", 0.5, 0.3333, 0.1264], ["N", 0.6667, 0.6667, 0.1264], ["N", 0.8333, 1.0, 0.1264], ["N", 0.6667, 0.1667, 0.1264], ["N", 0.8333, 0.5, 0.1264], ["N", 0.0, 0.8333, 0.1264], ["N", 1.0, 0.3333, 0.1264], ["Ga", 0.1667, 0.6667, 0.1687], ["Ga", 0.3333, 1.0, 0.1687], ["Ga", 0.1667, 0.1667, 0.1687], ["Ga", 0.3333, 0.5, 0.1687], ["Ga", 0.5, 0.8333, 0.1687], ["Ga", 0.5, 0.3333, 0.1687], ["Ga", 0.6667, 0.6667, 0.1687], ["Ga", 0.8333, 1.0, 0.1687], ["Ga", 0.6667, 0.1667, 0.1687], ["Ga", 0.8333, 0.5, 0.1687], ["Ga", 0.0, 0.8333, 0.1687], ["Ga", 1.0, 0.3333, 0.1687], ["N", 0.0, 0.5, 0.1826], ["N", 0.1667, 0.8333, 0.1826], ["N", 0.0, 0.0, 0.1826], ["N", 0.1667, 0.3333, 0.1826], ["N", 0.3333, 0.6667, 0.1826], ["N", 0.3333, 0.1667, 0.1826], ["N", 0.5, 0.5, 0.1826], ["N", 0.6667, 0.8333, 0.1826], ["N", 0.5, 0.0, 0.1826], ["N", 0.6667, 0.3333, 0.1826], ["N", 0.8333, 0.6667, 0.1826], ["N", 0.8333, 0.1667, 0.1826], ["Ga", 0.0, 0.5, 0.225], ["Ga", 0.1667, 0.8333, 0.225], ["Ga", 0.0, 0.0, 0.225], ["Ga", 0.1667, 0.3333, 0.225], ["Ga", 0.3333, 0.6667, 0.225], ["Ga", 0.3333, 0.1667, 0.225], ["Ga", 0.5, 0.5, 0.225], ["Ga", 0.6667, 0.8333, 0.225], ["Ga", 0.5, 0.0, 0.225], ["Ga", 0.6667, 0.3333, 0.225], ["Ga", 0.8333, 0.6667, 0.225], ["Ga", 0.8333, 0.1667, 0.225], ["N", 0.1667, 0.6667, 0.2388], ["N", 0.3333, 1.0, 0.2388], ["N", 0.1667, 0.1667, 0.2388], ["N", 0.3333, 0.5, 0.2388], ["N", 0.5, 0.8333, 0.2388], ["N", 0.5, 0.3333, 0.2388], ["N", 0.6667, 0.6667, 0.2388], ["N", 0.8333, 1.0, 0.2388], ["N", 0.6667, 0.1667, 0.2388], ["N", 0.8333, 0.5, 0.2388], ["N", 0.0, 0.8333, 0.2388], ["N", 1.0, 0.3333, 0.2388], ["H", 0.3333, 1.0, 0.2609], ["H", 0.1667, 0.1667, 0.2609], ["H", 0.3333, 0.5, 0.2609], ["H", 0.5, 0.8333, 0.2609], ["H", 0.6667, 0.6667, 0.2609], ["H", 0.6667, 0.1667, 0.2609], ["H", 0.8333, 0.5, 0.2609], ["H", 0.0, 0.8333, 0.2609], ["H", 1.0, 0.3333, 0.2609], ["Zn", 0.3294, 0.4915, 0.6599], ["O", 0.5489, 0.3119, 0.8594], ["Ti", 0.0005, 0.1588, 0.6641], ["O", 0.1475, 0.5471, 0.9118], ["N", 0.3706, 0.1756, 0.9596], ["O", 0.488, 0.4733, 0.6459], ["O", 0.813, 0.3478, 0.69], ["O", 0.7096, 0.168, 0.8578], ["N", 0.266, 0.3956, 0.8052], ["Ti", 0.3072, 0.6799, 0.8823], ["O", 0.3148, 0.697, 0.8091], ["O", 0.8361, 0.1633, 0.6497], ["O", 0.2532, 0.5198, 0.8608], ["Ti", 0.0322, 0.3985, 0.9346], ["O", 0.206, 0.4733, 0.6913], ["O", 0.0045, 0.075, 0.8608], ["Ti", 0.3451, 0.031, 0.937], ["Zn", 0.3555, 0.3889, 0.7688], ["Ti", 0.9895, 0.8322, 0.9407], ["O", 0.9347, 0.7672, 0.859], ["O", 0.1302, 0.0967, 0.8063], ["Ti", 0.4902, 0.8195, 0.9338], ["N", 0.4507, 0.6577, 0.9114], ["O", 0.9257, 0.834, 0.6921], ["O", 0.3336, 0.8245, 0.916], ["O", 0.365, 0.7707, 0.6995], ["Zn", 0.6414, 0.9823, 0.8721], ["O", 0.2139, 0.8747, 0.807], ["O", 0.3914, 0.3547, 0.9119], ["Ti", 0.5375, 0.0285, 0.7686], ["O", 0.7059, 0.7083, 0.7541], ["O", 0.9964, 0.2762, 0.8288], ["O", 0.3345, 0.1732, 0.6469], ["O", 0.238, 0.0349, 0.9064], ["Ti", 0.4683, 0.3129, 0.6666], ["O", 0.0153, 0.5099, 0.7947], ["O", 0.4873, 0.479, 0.9599], ["Ti", 0.2029, 0.3078, 0.7129], ["O", 0.6404, 0.3263, 0.6469], ["O", 0.8587, 0.6835, 0.961], ["Ti", 0.1034, 0.9582, 0.6764], ["O", 0.5237, 0.2162, 0.6945], ["Zn", 0.7222, 0.4155, 0.8797], ["O", 0.8133, 0.6526, 0.6463], ["Ti", 0.5548, 0.1919, 0.8283], ["Zn", 0.3257, 0.9003, 0.6749], ["O", 0.5036, 0.0034, 0.9582], ["O", 0.5505, 0.8809, 0.7561], ["N", 0.8517, 0.0175, 0.74], ["N", 0.2403, 0.9753, 0.7023], ["Zn", 0.0317, 0.0294, 0.735], ["Ti", 0.1636, 0.6925, 0.7906], ["Ti", 0.3634, 0.8842, 0.8367], ["Ti", 0.6542, 0.1752, 0.6772], ["Ti", 0.5197, 0.3327, 0.9358], ["O", 0.6941, 0.1856, 0.757], ["Ti", 0.6992, 0.1614, 0.9364], ["O", 0.4285, 0.2131, 0.8059], ["O", 0.9493, 0.3095, 0.7582], ["O", 0.8461, 0.3088, 0.9175], ["Ti", 0.8362, 0.3776, 0.7756], ["O", 0.1403, 0.3133, 0.6455], ["N", 0.014, 0.5242, 0.9593], ["Ti", 0.8606, 0.3156, 0.8408], ["O", 0.0634, 0.5797, 0.7072], ["O", 0.8885, 0.89, 0.9133], ["O", 0.3304, 0.6994, 0.9614], ["Ti", 0.0116, 0.4372, 0.6833], ["O", 0.5101, 0.5679, 0.839], ["N", 0.1777, 0.3743, 0.9533], ["O", 0.9655, 0.9686, 0.9623], ["O", 0.3692, 0.6712, 0.6459], ["Ti", 0.1228, 0.2071, 0.8337], ["Ti", 0.3469, 0.5611, 0.8268], ["Ti", 0.6809, 0.5437, 0.7387], ["O", 0.003, 0.013, 0.6446], ["O", 0.3855, 0.0474, 0.7587], ["Ti", 0.3661, 0.161, 0.8794], ["O", 0.3656, 0.3517, 0.6943], ["Zn", 0.8364, 0.5025, 0.942], ["N", 0.2106, 0.7144, 0.7537], ["O", 0.105, 0.9396, 0.7601], ["O", 0.2485, 0.4703, 0.7438], ["Ti", 0.6817, 0.8457, 0.7385], ["O", 0.6846, 0.4679, 0.9165], ["N", 0.3922, 0.0416, 0.8557], ["O", 0.6735, 0.3172, 0.9609], ["O", 0.803, 0.4952, 0.755], ["O", 0.6842, 0.8147, 0.6483], ["N", 0.0993, 0.1217, 0.6944], ["Zn", 0.3676, 0.1533, 0.7236], ["Zn", 0.196, 0.8577, 0.7348], ["Zn", 0.1185, 0.3999, 0.7808], ["O", 0.5135, 0.0115, 0.809], ["Ti", 0.7547, 0.7312, 0.6761], ["O", 0.5142, 0.0031, 0.6522], ["Ti", 0.2344, 0.0326, 0.7874], ["O", 0.0219, 0.7097, 0.9141], ["N", 0.827, 0.1374, 0.9592], ["Ti", 0.3577, 0.4725, 0.9332], ["Zn", 0.556, 0.6851, 0.8734], ["O", 0.2376, 0.2179, 0.7445], ["N", 0.9033, 0.4826, 0.8635], ["O", 0.193, 0.7396, 0.8607], ["O", 0.6478, 0.8305, 0.9609], ["Ti", 0.2421, 0.6216, 0.7211], ["Ti", 0.8976, 0.9007, 0.8724], ["O", 0.6952, 0.5576, 0.6975], ["Zn", 0.5224, 0.8101, 0.6709], ["N", 0.1663, 0.8563, 0.9586], ["Ti", 0.1724, 0.7005, 0.9401], ["O", 0.6776, 0.0757, 0.7042], ["O", 0.5051, 0.1765, 0.9137], ["Zn", 0.439, 0.3691, 0.8308], ["O", 0.1644, 0.8628, 0.6483], ["N", 0.7385, 0.3128, 0.8112], ["O", 0.991, 0.5003, 0.6479], ["O", 0.7238, 0.857, 0.8643], ["N", 0.6659, 0.9861, 0.9162], ["O", 0.9828, 0.2582, 0.7014], ["Ti", 0.8359, 0.1688, 0.7305], ["O", 0.2781, 0.2397, 0.8567], ["Ti", 0.0105, 0.6672, 0.8731], ["Ti", 0.7996, 0.9684, 0.9408], ["Zn", 0.7991, 0.4946, 0.6679], ["O", 0.517, 0.4137, 0.7499], ["O", 0.6377, 0.7773, 0.7016], ["N", 0.4571, 0.8123, 0.8608]]}, "definitions": "The barrier for holes is the channel's valence edge less the insulator's, and that for electrons is the insulator's conduction edge less the channel's. By our own rule, the glass's valence edge passes over one filled level for every 20 anions, which in oxides usually puts it 0.2 to 0.7 eV under the highest, and with nitrogen can put it further. Its conduction edge passes over up to as many empty levels that are spread over fewer than ten atoms.", "run_times": ["r²SCAN and HSE06 on the channel's crystal (4 atoms): 11 s on 16 vCPUs (Intel Xeon).", "melt, quench and vibrations of the glass with PET-MAD, 6 runs (112 atoms): 2,513 to 3,206 s each on 4 vCPUs (AMD EPYC).", "r²SCAN relaxation of the glass in the DFT code, 6 runs (112 atoms): 380 to 791 s each on 16 vCPUs (Intel Xeon).", "levels of the glass in the DFT code, once with HSE06 and twice with dielectric-dependent PBE0, 6 runs (112 atoms): 504 to 1,305 s each on 16 vCPUs (Intel Xeon).", "melt and quench of the insulator on the channel with PET-MAD, 10 runs (296 atoms): 675 to 3,005 s each on 16 vCPUs (AMD EPYC, Intel Xeon).", "r²SCAN relaxation of the stack in the DFT code, 10 runs (386 atoms): 637 to 1,239 s each on 16 vCPUs (Intel Xeon)."]}